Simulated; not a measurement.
{"formula": "Ba2CoRuO6", "space_group": "C2/m", "property": "surface energy and band edges", "of": {"face": "(0 0 1)", "termination": "half a plane of Co, with 3 O at 1.14 Å beneath it as cut"}, "method": {"name": "r²SCAN+U (U = 2.3 eV on Co) on a slab", "program": "dft"}, "notes": ["The cut leaves half of one plane on each side, and a face that ends in a whole plane can have very different values.", "The cut breaks 21.1 Ba–O (2.88 to 3.10 Å) and 10.6 Co–O (1.87 to 2.10 Å) bonds per nm², for the two new faces together.", "In the slab, the orbitals that have a U started from the crystal's own filling. The free atoms were slightly shaken. The outer ions' other fillings weren't searched, and one may lie lower.", "The slab is bare and stoichiometric. A learned potential (PET-OMat) chose its cut and starting positions, from which r²SCAN+U relaxed it.", "The remaining notes are on the crystal's structure and ground state.", "r²SCAN+U can choose the wrong magnetic order, or give one to a crystal that really has none.", "With a U, an order of the d orbitals can distort a crystal far more than it really does."], "caution": "Some of these results are doubtful; see the notes after them.", "structure": {"cell": {"a": 9.806, "b": 5.789, "c": 10.046, "beta": 110.58}, "sites": [["Ba", "4i", 0.1262, 0, 0.3892], ["Ba", "4i", 0.2915, 0, 0.8604], ["Co", "2a", 0, 0, 0], ["Co", "2d", 0, 0.5, 0.5], ["Ru", "4i", 0.4041, 0, 0.2301], ["O", "4i", 0.1944, 0, 0.1229], ["O", "4i", 0.3969, 0, 0.6305], ["O", "8j", 0.0536, 0.2588, 0.88], ["O", "8j", 0.1218, 0.2772, 0.6292]], "relaxed_in": "r²SCAN+U (U = 2.3 eV on Co)", "starting_structure": "a guess, made by putting other elements into another crystal's structure, and relaxing or resizing it with learned potentials", "slab": {"atoms": 80, "thickness_A": 18.8, "surface_cell": {"a": 5.79, "b": 9.81, "gamma": 90.0}}}, "values": {"surface_energy_J_per_m2": null, "ionisation_energy_eV": null, "electron_affinity_eV": null}, "ground_state": {"method": "r²SCAN+U", "program": "dft", "energy_above_hull_meV_per_atom": 0, "magnetic_order": "antiferromagnetic", "kind_of_order_is_decided_in_this_method": false}, "notes_on_the_results": {"notes": ["The slab, or the cell that it's set against, may not have kept the crystal's state of spins and orbitals, since the slab has under a quarter of that cell's gap. So its figures are unreliable, and none is given as a value.", "The remaining notes are on the crystal's structure and ground state.", "The crystal's relaxation began in space group R-3m with 20 atoms in the primitive cell, and didn't keep that symmetry.", "The magnetic order is undecided, since the states that were compared may fill their orbitals differently.", "Against the structure on which the magnetic orders were first compared, the lowest one's relaxation strains the crystal by up to 2.3% and shifts atoms by up to 0.18 Å.", "The crystal has moments on Ru, which has no U, and in our tests on such compounds the gap in r²SCAN+U was typically a third of HSE06's.", "The ground state leaves out spin–orbit coupling, which is strong on Ru, and can change or remove the moments, and with them the order and any gap."], "on_the_method": {"known_error": "None applies, since it gives no value."}}, "run_times": {"this_property": ["The learned potential PET-OMat, first guess at the structure, which DFT may not use (40 atoms): 10 s on 4 vCPUs (Intel Xeon).", "The learned potential PET-OMat, screening and relaxations of candidate slabs, 5 runs: from 8 s (at most 96 atoms) to 14 min (at most 200 atoms, 11 faces) on 16 vCPUs, summing to 22 min.", "r²SCAN+U single point, 11 runs (spin-polarised): from 27 s (40 atoms, 60 k-points) to 1.7 h (200 atoms, 9 k-points, cell with vacuum) on 16 vCPUs (Intel Xeon), summing to 2.7 h.", "r²SCAN+U single point, 3 runs (spin-polarised, cell with vacuum): from 9.7 min (120 atoms, 30 k-points) to 55 min (200 atoms, 30 k-points) on 32 vCPUs, summing to 81 min.", "r²SCAN+U relaxation in a fixed cell, 7 runs (spin-polarised): from 3.0 min (40 atoms, 60 k-points, 6 steps) to 52 min (120 atoms, 8 k-points, cell with vacuum, 12 steps) on 16 vCPUs (Intel Xeon), summing to 2.0 h.", "r²SCAN+U relaxation in a fixed cell, 2 runs (spin-polarised, cell with vacuum): 16 min (200 atoms, 6 k-points, 7 steps) and 20 min (120 atoms, 14 k-points, 8 steps) on 32 vCPUs (Intel Xeon).", "r²SCAN+U single point with band energies, 3 runs (spin-polarised): from 9 s (40 atoms, 18 k-points, bands at 1 k-point) to 41 min (200 atoms, 9 k-points, bands at 14 k-points, cell with vacuum) on 16 vCPUs, summing to 41 min.", "HSE06 single point with band energies (40 atoms, 18 k-points, bands at 3 k-points, spin-polarised): 1.7 min on 32 vCPUs (Intel Xeon).", "HSE06 single point, with its SCF unconverged (120 atoms, 4 k-points, spin-polarised, cell with vacuum): 43 min on 32 vCPUs (AMD EPYC).", "HSE06 single point (120 atoms, 4 k-points, spin-polarised, cell with vacuum): 3.9 h on 32 vCPUs (AMD EPYC).", "r²SCAN+U single point, with its SCF unconverged, 2 runs (120 atoms, 15 k-points, spin-polarised, cell with vacuum): 75 min to 3.3 h each on 32 vCPUs.", "r²SCAN+U single point, out of memory, 2 runs (spin-polarised, cell with vacuum): 7 s (120 atoms, 15 k-points) and 25 s (200 atoms, 30 k-points) on 32 vCPUs.", "Together these used 449 vCPU-hours.", "These runs were for 6 cuts of its faces together."]}}